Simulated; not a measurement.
{"property": "core-level binding energies and their shifts (XPS)", "surface": "hydroxylated monoclinic HfO₂(-111), with 2.3 terminal OH and 2.3 bridging OH per nm²", "species": "RuO4 (ruthenium tetroxide), adsorbed whole. 2 of its O are each bonded to 1 Hf of the surface; its Ru is bonded to 2 O of the surface.", "structure_from": "r²SCAN+rVV10 in our DFT code relaxed it, after a search with a learned potential. It's the lowest structure found in which the adsorbate stays whole, and its reactions, which may lead lower, weren't searched for. In that functional it lies at -1.52 eV from the clean slab and the free adsorbate.", "series": ["Core levels after adsorption of compounds of Ru on hydroxylated monoclinic HfO₂(-111), with 2.3 terminal OH and 2.3 bridging OH per nm², changing the ligands", "Core levels after adsorption of RuO4 on hydroxylated crystalline oxides, changing the oxide", "Core levels after adsorption of RuO4 on hydroxylated HfO₂, changing its form and face", "Core levels after adsorption of RuO4 on the metals, nitrides and oxides that meet in selective deposition, changing the surface", "Core levels after adsorption of RuO4 on monoclinic HfO₂(-111), changing how the surface is ended"], "slab": "The slab was cut from the bulk crystal, with 3 trilayers, of which the lowest is held. Water was split on it, at places that were sought with the learned potential PET-MAD and ranked in r²SCAN+rVV10. Its back has the same ending, which is held too. Here its cell has 12 H, 82 O, 36 Hf and Ru in all, on 1.31 nm², which makes 0.76 of the added species per nm². A terminal OH can lean over to bridge two Hf at almost no change of energy, so an adsorbate can move it. On the like face of ZrO₂ every OH is bridging.", "definition": "A binding energy is the energy that takes one electron out of that atom's core shell, with the other electrons relaxed and the nuclei held, as in the main line of an X-ray photoelectron spectrum (XPS). It counts from the clean face's vacuum level, with the substrate's own lines held where they are on the clean face, as spectra are aligned in practice. A measured spectrum counts from the sample's Fermi level, and so lies several eV lower, so it's the distances between the lines here, the substrate's included, that compare with one. A shift is this line less the other, so that a positive one is a higher binding energy. Its initial-state part is the change in the depth of the shell's Kohn–Sham level without a hole, and its final-state part is the rest, which is negative where the hole is better screened. Satellites, multiplets and vibrations are left out.", "method": "Plane-wave PAW DFT in VASP 6.6.1, in r²SCAN, HSE06 and PBEsol, all on that one structure, with a cutoff of 450 eV, real-space projectors, Gaussian smearing of 0.05 eV, the Γ point, and the Coulomb kernel cut off across the vacuum. The PAW files are H, O, Hf_sv_GW and Ru. Each energy is the difference of two self-consistent total energies, with and without the hole (ΔSCF). The hole is spherical and has no spin, and the rest of the core is frozen. The runs have no spin. The electron leaves the slab. Our own classical correction turns the thin slab, with a hole in every cell, into a thick solid with one hole. It treats the hole as a charge in a layered dielectric (after Komsa and Pasquarello, Phys. Rev. Lett. 110, 095505, 2013), whose permittivity is the slab's own answer to a field in r²SCAN. With a hole the bands' fillings are held, with few or no empty bands, so VASP's warnings of too few bands and of their order are expected. The energy is minimised until a step gains under 3 meV, or for at most 16 steps (twice, if those still gain over 30), in PBEsol from the ground state's orbitals, and then in each other functional from the last one's. That aims at the state which grows out of the ground state, though where the hole pulls an empty level down, electrons can drift into it. Charges are Bader's, from critic2, and count the hole's own. They're only a rough guide to a shift, since a hole makes its atom's basin swell, and the border between two atoms of one element moves easily. So a species' gain of Bader electrons overstates what the hole draws from the slab, most of all where its atom is bonded to the surface. A bond here is a distance within about 0.4 Å of the sum of two covalent radii.", "scale": "The calculation gives only differences, so each functional is made to match one measured line of each element, which no shift depends on: Ru 3d5/2 at 280 eV from the Fermi level in ruthenium (as given by the X-Ray Data Booklet), with HSE06 made to match r²SCAN on RuCp2 gas instead; O 1s at 539.9 eV in H2O gas (as given by Ozaki et al., 2016); Hf 4f7/2 at 14.2 eV from the Fermi level in hafnium (as given by the X-Ray Data Booklet), with HSE06 made to match r²SCAN on HfCl4 gas instead. ", "known_errors": "Our lab check was on OH, water and small molecules on oxides, half of them on TiO₂. r²SCAN missed 14 measured shifts between two lines of one element in one sample by 0.30 eV on average, or 11% of their mean size (HSE06 by 0.31 eV and PBEsol by 0.29 eV), and by 1.1 at most, and had the right sign in 14 of the 14 of 0.2 eV or more. It missed 4 distances between lines of unlike elements by 0.34 eV on average, or 0.16% (HSE06 by 0.26 eV and PBEsol by 0.53 eV), and by 0.5 at most. That met our own marks. It had no case like this one, with such a species on this sort of substrate, so these values' errors may be larger. A transition metal's own line in a compound is less sure: r²SCAN missed 6 measured shifts of Ti, Cr, Fe and Co between gases by 0.45 eV on average, or 18% (HSE06 by 0.30 eV). The scale of Ru and Hf is set in a metallic crystal, and carries over to other materials less well. On such scales r²SCAN's binding energies of gases were off from measurements by -0.1 to +0.1 eV for Sn, -1.2 to -0.3 eV for Ti, -1.1 to -0.3 eV for Cr, +0.3 to +0.4 eV for Fe and +0.2 to +0.9 eV for Co (at most 0.3%), and no other element was tested. A distance between such a line and another element's has that error too, and shifts between like compounds should be surer. On the molecules by which we chose the PAW files, r²SCAN's shifts differed on average from those of all-electron PySCF, whose whole core relaxes, by 0.34 eV for Ru (5%; 3 molecules; 0.07 eV in the final-state part alone), 0.03 eV for O (2%; 8 molecules; 0.05 eV in the final-state part alone) and 0.04 eV for Hf (2%; 3 molecules; 0.25 eV in the final-state part alone). In tests on a few insulators and semiconductors, a line moved by 0.03 eV on average and 0.16 at most with the holes twice as far apart, at the same coverage (21 holes, in PBEsol); by 0.03 eV on average and 0.10 at most with a thicker slab (9 holes, in PBEsol); by 0.01 eV on average and 0.08 at most with a finer k-mesh (15 holes, in PBEsol); by 0.03 eV on average and 0.13 at most with a cutoff of 600 eV and exact projectors (9 holes, in r²SCAN). Between our thin slabs of one compound, the distance of the substrate's own lines from each other varies by up to about 0.4 eV (0.7 in SrTiO₃). No shift of a surface species from a free molecule was checked against measurements, and such a one also has the error of the face's vacuum level. The lines are for this coverage, and include the field of the species in the other cells. In three PBEsol tests outside metals, a quarter of the coverage moved a line by 0.14 to 0.37 eV, or 14 to 27% of the species' change to the vacuum level. A line also depends on its structure: bonds 0.02 Å shorter moved one molecule's Hf 4f by 0.22 eV.", "substrate": {"about": "Its own lines are of a hole on one atom near the clean slab's middle, which is only 5 Å under its outermost atoms, moved by their initial-state shifts to the mean of that element's atoms there.", "binding_energy_eV": {"Hf 4f7/2": {"r²SCAN": 21.33, "HSE06": 21.31, "PBEsol": 20.97}, "O 1s": {"r²SCAN": 535.2, "HSE06": 535.2, "PBEsol": 535.35}}, "standard_deviation_of_those_atoms'_levels_in_r²SCAN_eV": {"Hf": 0.05, "O": 0.21}, "electronic_permittivity_in_the_slab's_middle_in_r²SCAN": 4.4, "change_of_the_vacuum_level_from_the_clean_face's_in_r²SCAN_eV": 0.22}, "lines": [{"line": "Ru 3d5/2", "atom": "Ru1", "which_is": "Ru in RuO4, bonded to 4 O, and to 2 O of the surface", "atoms_like_it_with_itself": 1, "bond_lengths_ang": {"O": [1.68, 1.69, 1.77, 1.81], "surface O": [2.14, 2.3]}, "height_over_the_clean_face's_outermost_heavy_atom_ang": 0.8, "rerun": "So r²SCAN and HSE06 were run again from r²SCAN's own ground state, which stops sooner, with less of that transfer, and those are the values here. Where a transfer is real, the first value may be the better one. PBEsol's correction for the images takes the new dipole too. At first r²SCAN gave 292.11 eV.", "doubt": "Its energy was slow to settle, probably as electrons drifted into a level that the hole pulls down. So every functional's value may include some or all of that transfer, and a measured line may be split, or lie higher. The functionals differ by over 1 eV, which is far more than usual.", "binding_energy_eV": {"r²SCAN": 292.31, "HSE06": 293.09, "PBEsol": 291.5}, "shifts": [{"from": "free RuO4's Ru bonded to 4 O", "eV": {"r²SCAN": -3.34, "HSE06": -3.12, "PBEsol": -3.34}, "initial-state_part_in_r²SCAN_eV": -0.5, "final-state_part_in_r²SCAN_eV": -2.84}], "in_r²SCAN": {"bader_charge_without_and_with_the_hole_e": [2.25, 1.71], "species'_gain_of_bader_electrons_with_the_hole": 0.74, "correction_for_the_hole's_images_already_included_eV": 2.39}}, {"line": "O 1s", "atom": "O2", "which_is": "O in RuO4, bonded to Ru, and to Hf of the surface", "atoms_like_it_with_itself": 2, "bond_lengths_ang": {"Ru": [1.81], "surface Hf": [2.14]}, "height_over_the_clean_face's_outermost_heavy_atom_ang": 0.4, "doubt": "Its energy was slow to settle, probably as electrons drifted into a level that the hole pulls down. So every functional's value may include some or all of that transfer, and a measured line may be split, or lie higher. ", "binding_energy_eV": {"r²SCAN": 535.6, "HSE06": 535.74, "PBEsol": 535.73}, "shifts": [{"from": "the substrate's own line", "eV": {"r²SCAN": 0.4, "HSE06": 0.55, "PBEsol": 0.38}, "initial-state_part_in_r²SCAN_eV": 1.24, "final-state_part_in_r²SCAN_eV": -0.84}, {"from": "free RuO4's O bonded to Ru", "eV": {"r²SCAN": -3.72, "HSE06": -3.64, "PBEsol": -3.69}, "initial-state_part_in_r²SCAN_eV": -1.65, "final-state_part_in_r²SCAN_eV": -2.07}], "in_r²SCAN": {"bader_charge_without_and_with_the_hole_e": [-0.81, -0.6], "species'_gain_of_bader_electrons_with_the_hole": 0.48, "range_of_the_like_atoms'_initial-state_shifts_from_this_one_eV": [0.0, 0.12], "correction_for_the_hole's_images_already_included_eV": 2.44}}, {"line": "O 1s", "atom": "O3", "which_is": "O in RuO4, bonded to Ru", "atoms_like_it_with_itself": 2, "bond_lengths_ang": {"Ru": [1.69]}, "height_over_the_clean_face's_outermost_heavy_atom_ang": 2.3, "doubt": "Its energy was slow to settle, probably as electrons drifted into a level that the hole pulls down. So every functional's value may include some or all of that transfer, and a measured line may be split, or lie higher. ", "binding_energy_eV": {"r²SCAN": 536.16, "HSE06": 536.41, "PBEsol": 536.23}, "shifts": [{"from": "the substrate's own line", "eV": {"r²SCAN": 0.95, "HSE06": 1.21, "PBEsol": 0.88}, "initial-state_part_in_r²SCAN_eV": 2.2, "final-state_part_in_r²SCAN_eV": -1.25}, {"from": "free RuO4's O bonded to Ru", "eV": {"r²SCAN": -3.16, "HSE06": -2.97, "PBEsol": -3.19}, "initial-state_part_in_r²SCAN_eV": -0.7, "final-state_part_in_r²SCAN_eV": -2.46}], "in_r²SCAN": {"bader_charge_without_and_with_the_hole_e": [-0.52, -0.4], "species'_gain_of_bader_electrons_with_the_hole": 0.57, "range_of_the_like_atoms'_initial-state_shifts_from_this_one_eV": [0.0, 0.13], "correction_for_the_hole's_images_already_included_eV": 2.43}}, {"line": "Hf 4f7/2", "atom": "Hf4", "which_is": "surface Hf bonded to 6 O, and to O of the species", "atoms_like_it_with_itself": 2, "bond_lengths_ang": {"O": [2.02, 2.09, 2.14, 2.15, 2.19, 2.24], "species O": [2.14]}, "height_over_the_clean_face's_outermost_heavy_atom_ang": -1.6, "binding_energy_eV": {"r²SCAN": 21.3, "HSE06": 21.29, "PBEsol": 20.95}, "shifts": [{"from": "the substrate's own line", "eV": {"r²SCAN": -0.03, "HSE06": -0.02, "PBEsol": -0.03}, "initial-state_part_in_r²SCAN_eV": -0.13, "final-state_part_in_r²SCAN_eV": 0.1}], "in_r²SCAN": {"bader_charge_without_and_with_the_hole_e": [2.66, 2.82], "range_of_the_like_atoms'_initial-state_shifts_from_this_one_eV": [0.0, 0.11], "correction_for_the_hole's_images_already_included_eV": 2.33}}, {"line": "O 1s", "atom": "O5", "which_is": "surface O bonded to 3 Hf, and to Ru of the species", "atoms_like_it_with_itself": 1, "bond_lengths_ang": {"Hf": [2.22, 2.24, 2.29], "species Ru": [2.14]}, "height_over_the_clean_face's_outermost_heavy_atom_ang": -1.3, "binding_energy_eV": {"r²SCAN": 535.11, "HSE06": 535.18, "PBEsol": 535.29}, "shifts": [{"from": "the substrate's own line", "eV": {"r²SCAN": -0.09, "HSE06": -0.01, "PBEsol": -0.06}, "initial-state_part_in_r²SCAN_eV": 0.33, "final-state_part_in_r²SCAN_eV": -0.42}], "in_r²SCAN": {"bader_charge_without_and_with_the_hole_e": [-1.18, -0.79], "correction_for_the_hole's_images_already_included_eV": 2.4}}, {"line": "O 1s", "atom": "O6", "which_is": "surface O bonded to H and Hf, and to Ru of the species", "atoms_like_it_with_itself": 1, "bond_lengths_ang": {"H": [0.96], "Hf": [2.08], "species Ru": [2.3]}, "hydrogen_bonds": ["accepted from O, 2.20 Å from the H"], "height_over_the_clean_face's_outermost_heavy_atom_ang": 0.1, "binding_energy_eV": {"r²SCAN": 536.63, "HSE06": 536.65, "PBEsol": 536.68}, "shifts": [{"from": "the substrate's own line", "eV": {"r²SCAN": 1.43, "HSE06": 1.46, "PBEsol": 1.33}, "initial-state_part_in_r²SCAN_eV": 0.48, "final-state_part_in_r²SCAN_eV": 0.95}], "in_r²SCAN": {"bader_charge_without_and_with_the_hole_e": [-1.26, -0.84], "correction_for_the_hole's_images_already_included_eV": 2.46}}], "agreement_of_the_functionals": {"shifts_whose_sign_they_agree_on": 6, "shifts_whose_sign_they_disagree_on": 0, "other_shifts_within_0.1_eV_of_zero_in_one_or_more": 2, "their_mean_span": "0.15 eV, or 9% of the shifts' mean size"}, "clean_face's_top_atoms'_binding_energies_in_r²SCAN_eV": ["O bonded to H and Hf, 0.0 Å deep: 535.96", "Hf bonded to 7 O, 1.9 Å deep: 21.28", "Hf bonded to 7 O, 2.2 Å deep: 21.59", "O bonded to H and 2 Hf, 0.6 Å deep: 536.22", "O bonded to 3 Hf, 1.3 Å deep: 534.75", "O bonded to 3 Hf, 1.2 Å deep: 535.15", "Hf bonded to 6 O, 1.9 Å deep: 21.52", "O bonded to 4 Hf, 2.8 Å deep: 535.51", "O bonded to 3 Hf, 2.0 Å deep: 534.75", "O bonded to 3 Hf, 1.7 Å deep: 535.11", "O bonded to 3 Hf, 3.2 Å deep: 535.19"], "structure": {"about": "In Å, with z along the outward normal. The atoms with lines are numbered, and the rest of the species and the slab's nearest atoms follow.", "cell_ang": [[11.87, 0.0, 0.0], [-4.945, 11.033, 0.0], [0.0, 0.0, 24.0]], "atoms": ["Ru1 0.00 0.00 0.00", "O2 0.02 1.75 -0.46", "O3 -0.86 0.07 1.45", "Hf4 0.81 2.11 -2.42", "O5 -0.06 0.06 -2.13", "O6 -2.17 0.09 -0.76", "O -0.16 -1.69 -0.52", "O 1.62 -0.10 0.44", "H -2.77 0.46 -0.11", "O 2.06 3.64 -2.82", "Hf -2.21 0.48 -2.81", "O 1.76 1.03 -3.94", "O -0.97 2.04 -3.60", "O 2.59 1.31 -1.51", "O -0.27 3.97 -2.03", "H -3.21 -1.84 -1.00", "Hf 0.29 -2.06 -2.64", "O -0.97 -3.66 -2.03", "O -1.75 -1.50 -3.40", "H 3.08 2.03 -1.04", "O -4.17 -0.07 -2.69", "O 2.31 -1.41 -2.53", "O -3.29 2.30 -2.58", "O -3.77 -2.48 -1.45", "Hf 3.50 0.20 -3.05", "Hf 0.96 5.46 -2.78", "O 0.33 -2.20 -4.69", "Hf -2.06 3.90 -3.06", "O 1.41 -3.81 -2.79", "O 0.68 2.61 -5.93"]}, "run_times": ["the ground state of a slab in VASP, in PBEsol and then r²SCAN and then HSE06, with its answer to a field (131 atoms): 5,808 s on 16 vCPUs (AMD EPYC).", "a core hole of a slab in VASP, in PBEsol and then r²SCAN and then HSE06, 6 runs (131 atoms): 2,150 to 2,983 s each on 16 vCPUs (AMD EPYC, Intel Xeon).", "a core hole of a slab in VASP, in r²SCAN and then HSE06 (131 atoms): 2,592 s on 16 vCPUs (AMD EPYC)."]}